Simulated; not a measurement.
{"formula": "Ca2ZnSi2O7", "space_group": "P-42_1m", "property": "Seebeck coefficient against doping and temperature", "of": {"carriers": "electrons"}, "method": {"name": "Boltzmann equation at a constant relaxation time, on HSE06's bands with spin–orbit coupling, as our own script fitted them to its levels and r²SCAN's", "program": "The DFT code and BoltzTraP2 26.3.1"}, "notes": ["BoltzTraP2 interpolated the bands from 85 k-points that symmetry leaves distinct, and misses further points near the edges by about 2 meV.", "Each mass is that of one parabolic band with as many electrons and the same conductivity or Seebeck coefficient.", "The values without an axis are for grains of all orientations side by side.", "While one sign of carrier conducts, the coefficient depends on how the relaxation time changes with energy, and not on its length. The second set of values has scattering in proportion to the density of states, which in doped crystals missed measurements by more, nearly always falling short, and sometimes had the wrong sign.", "The highest power factor is sought among the dopings of 10¹⁷ to 10²¹ per cm³ that give the coefficient the carriers' own sign, and leave the Fermi level within 0.5 eV of the gap.", "Doping only moves the Fermi level in the static crystal's bands, which is crude at 10²¹ per cm³. Phonon drag and polarons are left out, and whether the crystal can be so doped or so heated isn't calculated.", "The remaining notes are on the crystal's structure and ground state.", "The gap in r²SCAN is typically 20 to 30% too narrow, by our tests."], "caution": "Some of these results are doubtful; see the notes after them.", "structure": {"cell": {"a": 7.81, "c": 4.992}, "sites": [["Ca", "4e", 0.1681, 0.6681, 0.4967], ["Zn", "2a", 0, 0, 0], ["Si", "4e", 0.359, 0.859, 0.066], ["O", "2c", 0, 0.5, 0.8167], ["O", "4e", 0.3584, 0.8584, 0.746], ["O", "8f", 0.0823, 0.1852, 0.7796]], "relaxed_in": "r²SCAN", "starting_structure": "a measured one from the Crystallography Open Database"}, "values": {"net_doping_per_cm3": [1e+18, 1e+19, 1e+20, 1e+21], "seebeck_coefficient_microvolt_per_K": {"300 K": [-397, -206, -65, null], "600 K": [-486, -291, -118, null], "900 K": [-540, -343, -160, null]}, "seebeck_coefficient_with_scattering_by_density_of_states_microvolt_per_K": {"300 K": [-348, -164, -41, null], "600 K": [-438, -244, -82, null], "900 K": [-489, -294, -117, null]}, "seebeck_coefficient_by_axis_microvolt_per_K": {"a": {"300 K": [-397, -206, -65, null], "600 K": [-486, -291, -118, null], "900 K": [-540, -343, -160, null]}, "c": {"300 K": [-396, -206, -64, null], "600 K": [-486, -290, -118, null], "900 K": [-539, -342, -160, null]}}, "conductivity_over_relaxation_time_1e18_per_ohm_m_s": {"300 K": [0.059, 0.59, 5.7, null], "600 K": [0.058, 0.57, 5.5, null], "900 K": [0.056, 0.56, 5.4, null]}, "conductivity_over_relaxation_time_by_axis_1e18_per_ohm_m_s": {"a": {"300 K": [0.062, 0.62, 5.9, null], "600 K": [0.06, 0.6, 5.8, null], "900 K": [0.059, 0.59, 5.7, null]}, "c": {"300 K": [0.053, 0.53, 5.1, null], "600 K": [0.052, 0.52, 5.0, null], "900 K": [0.05, 0.5, 4.9, null]}}, "fermi_level_above_the_conduction_band_bottom_eV": {"300 K": [-0.05, 0.02, 0.16, null], "600 K": [-0.16, -0.04, 0.15, null], "900 K": [-0.29, -0.11, 0.12, null]}, "conductivity_mass_in_electron_masses": {"300 K": [0.48, 0.48, 0.5, null], "600 K": [0.49, 0.49, 0.51, null], "900 K": [0.5, 0.5, 0.52, null]}, "seebeck_mass_in_electron_masses": {"300 K": [0.47, 0.47, 0.48, null], "600 K": [0.47, 0.47, 0.48, null], "900 K": [0.48, 0.48, 0.48, null]}, "highest_power_factor_over_relaxation_time_1e10_W_per_m_K2_s": {"300 K": 2.9, "600 K": 7.8, "900 K": 14}, "doping_at_that_power_factor_per_cm3": {"300 K": 3e+19, "600 K": 8e+19, "900 K": 1e+20}, "seebeck_coefficient_at_that_power_factor_microvolt_per_K": {"300 K": -129, "600 K": -135, "900 K": -134}, "gap_of_these_bands_eV": 5.92}, "ground_state": {"method": "r²SCAN", "program": "dft", "energy_above_hull_meV_per_atom": 8, "magnetic_order": "none"}, "notes_on_the_results": {"notes": ["The bands are r²SCAN's, corrected by a fit to HSE06's own levels at 37 k-points. Near the edges the fit misses a point that is left out of it by about 4 meV, on average.", "The bands have a gap of 5.92 eV, against a gap of 4.73 eV in r²SCAN with spin–orbit coupling.", "Within 0.3 eV of their bottom, the conduction bands have minima at Γ (one valley).", "A null Seebeck coefficient at one doping is where the Fermi level would lie over 0.5 eV beyond the gap, which wasn't calculated."], "on_the_method": {"known_error": "In our only tests with gaps over 1 eV in r²SCAN, on three oxides and TiCoSb, whose gaps reach 2.2 eV, it fell short of all 14 measured coefficients, typically by a third."}}, "run_times": {"this_property": ["r²SCAN+SOC single point with band energies, 5 runs (24 atoms, 45 k-points): from 28 s (bands at 7 k-points) to 88 s (bands at 70 k-points) on 16 vCPUs (AMD EPYC), summing to 3.9 min.", "Gaussian-process model of a hybrid's correction to the bands, 3 runs: 1 to 2 s each on 4 vCPUs (Intel Xeon), summing to 4 s.", "HSE06+SOC single point with band energies, 3 runs (24 atoms, 16 k-points, light settings): from 3.1 min (bands at 9 k-points) to 4.1 min (bands at 12 k-points) on 32 vCPUs (AMD EPYC), summing to 11 min.", "BoltzTraP2, band interpolation and Boltzmann transport (24 atoms, 32 bands, 85 irreducible k-points): 7 s on 4 vCPUs (Intel Xeon).", "BoltzTraP2, band interpolation and search for valleys (24 atoms, 32 bands, 85 irreducible k-points): 2 s on 4 vCPUs (Intel Xeon).", "Together these used 6.9 vCPU-hours."]}}